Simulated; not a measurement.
{"formula": "Pb3P4O13", "space_group": "P-1", "property": "band gap under pressure", "method": {"name": "r²SCAN, from cells of slightly less and more volume with the shape and atoms relaxed, at 0 K", "program": "dft", "known_error": "In our tests of r²SCAN on nine mostly stiff crystals without moments, the gap's dE/d ln V was on average 1.0 eV from the measured one and its dE/dP 7 meV per GPa, though a soft crystal's error per GPa can be many times that."}, "notes": ["The slopes leave out spin–orbit coupling, which can change them.", "The remaining notes are on the crystal's structure and ground state.", "The gap in r²SCAN is typically 20 to 30% too narrow, by our tests.", "With spin–orbit coupling a gap in r²SCAN is usually too narrow, so it needn't be nearer the real one than the gap without."], "caution": "Some of these results are doubtful; see the notes after them.", "structure": {"cell": {"a": 7.371, "b": 7.857, "c": 10.224, "alpha": 102.07, "beta": 104.26, "gamma": 94.49}, "sites": [["Pb", "2i", 0.1933, 0.2307, 0.1495], ["Pb", "2i", 0.2542, 0.0218, 0.7707], ["Pb", "2i", 0.2934, 0.7729, 0.384], ["P", "2i", 0.1377, 0.4594, 0.8622], ["P", "2i", 0.1673, 0.1968, 0.4908], ["P", "2i", 0.3142, 0.8055, 0.0326], ["P", "2i", 0.3617, 0.5351, 0.6636], ["O", "2i", 0.0386, 0.1754, 0.582], ["O", "2i", 0.0374, 0.4849, 0.2182], ["O", "2i", 0.0745, 0.1483, 0.3353], ["O", "2i", 0.1165, 0.2832, 0.8952], ["O", "2i", 0.1574, 0.8872, 0.9465], ["O", "2i", 0.2279, 0.5982, 0.0054], ["O", "2i", 0.2353, 0.4083, 0.5239], ["O", "2i", 0.3001, 0.4632, 0.7841], ["O", "2i", 0.321, 0.7167, 0.6583], ["O", "2i", 0.3467, 0.1112, 0.5291], ["O", "2i", 0.3448, 0.8792, 0.1875], ["O", "2i", 0.4349, 0.4938, 0.3155], ["O", "2i", 0.4934, 0.8103, 0.9877]], "relaxed_in": "r²SCAN", "starting_structure": "a measured one from the Crystallography Open Database"}, "values": {"gap_slope_with_pressure_meV_per_GPa": 48.0, "gap_slope_with_log_volume_eV": -2.77, "least_direct_gap_slope_with_log_volume_eV": null, "hydrostatic_bulk_modulus_GPa": 57.6}, "ground_state": {"method": "r²SCAN", "program": "dft", "energy_above_hull_meV_per_atom": 0, "band_gap_eV": 4.6, "band_gap_with_spin_orbit_eV": 4.17, "magnetic_order": "none"}, "notes_on_the_results": {"notes": ["With 2% less and more volume (steps of 0.02 in ln V), and the shape and atoms relaxed, the pressure changes by +1.24 and −1.06 GPa, which is a bulk modulus of 57.6 GPa. Each 1% of volume changes a by 0.33%, b by 0.43% and c by 0.31%, and the angles too.", "The r²SCAN gap changes by +52 meV when squeezed and by −58 meV when stretched, so dE/d ln V is −2.77 eV and dE/dP is 48.0 meV per GPa.", "The least direct gap changes by +41 meV when squeezed and by −49 meV when stretched. Those make no single slope. The squeezed side alone gives a dE/d ln V of −2.04 eV and the stretched side −2.47, and neither counts as a result.", "The remaining notes are on the crystal's structure and ground state.", "The ground state's band edges weren't searched for again with spin–orbit coupling, so its gap with that may be too wide."]}, "run_times": {"this_property": ["r²SCAN relaxation in a fixed cell, 11 runs (40 atoms, 80 k-points): from 42 s (5 steps) to 4.2 min (8 steps) on 16 vCPUs, summing to 27 min.", "r²SCAN single point with band energies, 3 runs (40 atoms): from 11 s (18 k-points, bands at 41 k-points) to 53 s (24 k-points, bands at 81 k-points) on 16 vCPUs, summing to 76 s.", "Together these used 7.6 vCPU-hours."]}}